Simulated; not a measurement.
{"formula": "Li2ZrP2", "space_group": "P-3m1", "property": "optical response and colour of a metal", "method": {"name": "r²SCAN", "program": "dft", "known_error": "In our tests on 21 metals, its reflectance near 633 nm missed the measured one by 4 percentage points in the median, but by 19 to 28 in copper, TiN and AuAl₂, and in an earlier test by 38 in VN."}, "notes": ["The spectrum is that of independent particles, without local fields or spin–orbit coupling. The free electrons' damping isn't calculated, but taken as 0.1 eV. The transitions between bands are smeared by 0.1 eV, and their lifetimes, which would smooth peaks and dips, are left out.", "A reflectance is a flat surface's at normal incidence, and the colour is that of its mirror reflection in daylight. They and ε are means over polarisations. The film is free-standing and has that mean ε, and the sunlight is AM1.5G. The sphere is far smaller than the wavelength, and a value for a range is a mean over photon energy. The dip is the lowest clear local minimum from 390 to 750 nm, and its place is only rough."], "caution": "Some of these results are doubtful; see the notes after them.", "values": {"unscreened_plasma_energy_of_free_electrons_eV": null, "polarisation_of_plasmon_and_onset": "none, as they are those of the mean ε", "lowest_plasmon_eV": null, "interband_onset_eV": 0.76, "reflectance_percent": {"450 nm": 26, "550 nm": 47, "633 nm": 45, "650 nm": 45}, "permittivity_at_633_nm": {"ε1": 5.8, "ε2": 18}, "dip_in_reflectance": {"wavelength_nm": 430, "reflectance_percent": 23}, "interband_ε2": {"0.5 eV": 0.0, "0.75 eV": 0.83, "1 eV": 7.0, "1.25 eV": 14, "1.5 eV": 19, "2 eV": 18, "3 eV": 4.4, "5 eV": 9.8}, "colour_CIELAB": {"L*": 73, "a*": -7, "b*": 22, "C*": 23}, "sunlight_absorbed_by_an_opaque_piece_percent": 58, "daylight_through_a_10_nm_film_percent": 35, "width_of_hyperbolic_range_eV": 0.0, "absorption_of_a_small_sphere_in_water_um2_per_um3": {"400 to 700 nm": 17, "700 to 1350 nm": 3.3}, "mean_interband_ε2_from_800_to_2500_nm": 8.1}, "structure": {"cell": {"a": 3.866, "c": 6.595}, "sites": [["Li", "2d", "1/3", "2/3", 0.3755], ["Zr", "1a", 0, 0, 0], ["P", "2d", "1/3", "2/3", 0.7736]], "relaxed_in": "r²SCAN", "starting_structure": "a calculated one, made by putting other elements into a structure from the Materials Project or the Crystallography Open Database and relaxing it with the learned potential PET-OMat"}, "ground_state": {"method": "r²SCAN", "program": "dft", "energy_above_hull_meV_per_atom": 0, "magnetic_order": "none"}, "notes_on_the_results": {"notes": ["In this method it is a semimetal, whose few free carriers depend on how the Fermi level is smeared. Their plasma energy comes out about 0.8 eV (0.9 across c and 0.4 along c), which is too rough to count as a value, and the plasmon gets none either.", "Up to 8 eV, the mean ε₂ of the transitions between bands has local peaks of 20 at 1.6 eV and 11 at 4.1 eV. It first reaches 1 at 0.76 eV.", "At 633 nm, by axis, ε is 5.8 + 23i across c and 5.9 + 7.1i along c. Depending on the polarisation, it reflects 53% across c and 30% along c, a contrast of 23 points.", "Between 0.5 and 5 eV, a small sphere of it in water absorbs with its most prominent peak at 2.60 eV, where its cross-section for each volume is 28 μm² per μm³ and ε is −0.70 + 6.3i for the polarisation that absorbs most. By 5 eV that cross-section has risen further, to 46. The sphere's plasmon needs ε₁ near −3.5 and a small ε₂.", "From 5.19 eV to 6.58 eV, ε₁ is negative for one polarisation and positive for another, and that is the widest of several such stretches. But to count as hyperbolic it has to be larger in size than ε₂ in both, and no such range is 0.05 eV wide. Within that stretch it comes nearest at 6.40 eV, where ε is −2.1 + 5.9i across c and 2.6 + 8.6i along c.", "The remaining notes are on the crystal's structure and ground state.", "The ground state's bands, in r²SCAN, touch or overlap only slightly, and that functional can close a real gap."]}, "run_times": {"this_property": ["r²SCAN single point with independent-particle optics (5 atoms, 847 k-points, 46 bands, k·p interpolation between the k-points): 10 s on 4 vCPUs (AMD EPYC)."]}}